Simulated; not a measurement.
{"formula": "PbAcPuO6", "space_group": "P-31c", "property": "magnetic ground state among collinear orders", "method": {"name": "r²SCAN+U (U = 1 eV on Pu)", "program": "dft", "known_error": "Our tests don't give its error for the magnetic order of a compound of Np or Pu, and it can choose the wrong order, or give one to a crystal that really has none."}, "notes": ["The moments are spins alone, and a site's is that within a sphere whose radius is about 0.4 of its atom's shortest bond.", "The values with spin–orbit coupling rest on a further run, with no atom moved and the spins started along c. All the others leave it out. A small change in an actinide's spin doesn't show that the coupling matters little.", "The moments on plutonium are the spins alone, without the orbital moment, which opposes the spin and is usually as large or larger. The real moments on plutonium, and their order, may be quite different, or they may vanish.", "With spin–orbit coupling a gap in r²SCAN+U is usually too narrow, so it needn't be nearer the real one than the gap without."], "caution": "Some of these results are doubtful; see the notes after them.", "values": {"magnetic_order": "antiferromagnetic", "kind_of_order_is_decided_in_this_method": true, "net_moment_μB_per_formula_unit": 0.0, "site_moments_μB": {"Pu": [1.27, -1.27], "O": [0.08, -0.08]}, "with_spin_orbit": {"sizes_of_spin_moments_μB": {"Pu": 1.14}}, "without_it_on_the_same_k_points": {"sizes_of_spin_moments_μB": {"Pu": 1.27}}, "list_of_orders": [{"order": "the ground state's order (spins opposed in 1/3 of the Pu–Pu pairs at 5.74 Å and 2/3 at 6.23 Å)", "energy_meV_per_magnetic_atom": -1.6}, {"order": "spins opposed in half of the Pu–Pu pairs at 5.74 Å and 2/3 at 6.23 Å", "energy_meV_per_magnetic_atom": -0.8}, {"order": "spins opposed in all of the Pu–Pu pairs at 5.74 Å and none at 6.23 Å", "energy_meV_per_magnetic_atom": -0.6}, {"order": "spins opposed in half of the Pu–Pu pairs at 5.74 Å and none at 6.23 Å", "energy_meV_per_magnetic_atom": -0.4}, {"order": "parallel spins", "energy_meV_per_magnetic_atom": 0}]}, "structure": {"cell": {"a": 6.228, "c": 8.956}, "sites": [["Pb", "2b", 0, 0, 0], ["Ac", "2c", "1/3", "2/3", 0.25], ["Pu", "2d", "2/3", "1/3", 0.25], ["O", "12i", 0.0603, 0.3943, 0.6309]], "relaxed_in": "r²SCAN+U (U = 1 eV on Pu)", "starting_structure": "a calculated one from the Alexandria database"}, "ground_state": {"method": "r²SCAN+U", "program": "dft", "energy_above_hull_meV_per_atom": 220}, "notes_on_the_results": {"notes": ["By their coarse meshes of k-points, the list's energies can be several meV off.", "Spins are opposed in 1/3 of the Pu–Pu pairs at 5.74 Å and in 2/3 at 6.23 Å. The spins form (100) layers 1.8 to 3.6 Å apart, two up and two down.", "This is the lowest state found from seven collinear starts. The list's distances and energies, per Pu, are from rougher runs with fewer k-points, on the structure relaxed from parallel spins. With the full k-points, and relaxed only where that promised a gain, this state lies 1.6 meV per Pu below parallel spins. Relaxing this order promised next to no gain, so its structure is the one to which the parallel start relaxed. The list leaves out further states, from −0.1 up.", "The electrons with a U may settle in several states, and this is the lowest that a search found in this cell.", "The ground state's band edges weren't searched for again with spin–orbit coupling, so its gap with that may be too wide."]}}